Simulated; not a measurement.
{"formula": "FrPt2Se3", "space_group": "R-3m", "property": "band gap", "method": {"name": "HSE06, without phonons or spin–orbit coupling, but for the values that name the coupling", "program": "dft", "known_error": "In our tests on nine compounds of Pd, Pt or Ir without moments, none an oxide, fluoride or chloride, HSE06 missed the measured gap by 0.3 eV on average, either way."}, "notes": ["The change that spin–orbit coupling makes to the gap is from HSE06 made self-consistent with it.", "Coordinates of k are in the reciprocal axes of the conventional cell.", "The remaining notes are on the crystal's structure and ground state.", "Nearly all the compounds of Fr from which the hull is built are copies of like elements' compounds, so a missing competing phase is likelier than usual."], "structure": {"cell": {"a": 7.403, "c": 21.674}, "sites": [["Fr", "6c", 0, 0, 0.1999], ["Pt", "3a", 0, 0, 0], ["Pt", "9e", 0.5, 0, 0], ["Se", "18h", 0.1625, 0.8375, 0.6089]], "relaxed_in": "r²SCAN+rVV10", "starting_structure": "a guess, made by putting other elements into another crystal's structure, with its cell estimated from like compounds, by learned potentials and a fit to DFT's volumes"}, "values": {"band_gap_eV": 1.78, "gap_type": "direct", "valence_top_at": "zone-boundary point k = (0, 0.5, 1)", "conduction_bottom_at": "zone-boundary point k = (0, 0.5, 1)", "least_direct_gap_eV": 1.78, "band_gap_with_spin_orbit_eV": 1.6, "least_direct_gap_with_spin_orbit_eV": 1.6}, "ground_state": {"method": "r²SCAN+rVV10", "program": "dft", "energy_above_hull_meV_per_atom": 0, "band_gap_eV": 1.22, "band_gap_with_spin_orbit_eV": 1.02, "magnetic_order": "none"}, "run_times": {"this_property": ["HSE06 single point with band energies (12 atoms, 3×3×3 k-mesh, bands at 3 k-points): 29 s on 32 vCPUs (Intel Xeon).", "HSE06 single point (12 atoms, 16 k-points): 14 s on 16 vCPUs (Intel Xeon).", "HSE06+SOC single point (12 atoms, 16 k-points): 4.0 min on 32 vCPUs (AMD EPYC).", "Together these used 2.4 vCPU-hours."]}}